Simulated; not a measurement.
{"formula": "N2O3", "space_group": "P2_12_12_1", "property": "piezoelectric response", "method": {"name": "r²SCAN+rVV10, from the Berry phases and stresses of strained cells, the Born charges and the vibrations at Γ, at 0 K, with the response to a field in r²SCAN", "program": "dft", "known_error": "In our tests of r²SCAN on three crystals like wurtzite, d₃₃ was 2 to 20% from the measured one, and a soft crystal's coefficients, or those whose electrons' and atoms' parts largely cancel, can be much further off."}, "notes": ["The coefficients are the independent ones of one domain, in Voigt's notation, with x along a and y in the plane of a and b. e is for a held strain, and d for a free crystal."], "caution": "Some of these results are doubtful; see the notes after them.", "structure": {"cell": {"a": 5.014, "b": 6.192, "c": 8.493}, "sites": [["N", "4a", 0.0824, 0.006, 0.3463], ["N", "4a", 0.0829, 0.8505, 0.877], ["O", "4a", 0.0236, 0.4066, 0.5022], ["O", "4a", 0.0052, 0.72, 0.7819], ["O", "4a", 0.0646, 0.8911, 0.4482]], "relaxed_in": "r²SCAN+rVV10", "starting_structure": "a calculated one from the Materials Project"}, "values": {"largest_longitudinal_e_C_per_m2": 0.05, "largest_longitudinal_d_pC_per_N": null, "largest_shear_d_pC_per_N": null, "size_of_hydrostatic_d_pC_per_N": 0.0, "largest_longitudinal_g_mV_m_per_N": null, "largest_thickness_coupling_k2_percent": 0.3, "largest_shear_thickness_coupling_k2_percent": null, "largest_clamped_film_e31f_C_per_m2": 0.2, "largest_harvesting_figure_GPa": 0.8, "e_C_per_m2": {"e14": 0.13, "e25": -0.19, "e36": -0.08}, "d_pC_per_N": null, "elastic_constants_GPa": {"C11": 16.7, "C12": 7.7, "C13": 7.9, "C22": 18.8, "C23": 5.7, "C33": 15.4, "C44": 7.1, "C55": 2.6, "C66": 5.3}}, "ground_state": {"method": "r²SCAN+rVV10", "program": "dft", "energy_above_hull_meV_per_atom": 168, "magnetic_order": "none"}, "notes_on_the_results": {"notes": ["Strain coefficients, for a free crystal, as calculated but too unsure to count: d₁₄ = 18.8, d₂₅ = −74.0 and d₃₆ = −14.5 pC/N.", "The longitudinal e is largest in size along (x, y, z) = (0.58, 0.58, 0.58), at −0.05 C/m². Of that, −0.08 comes from the electrons with the atoms held, and +0.03 from the atoms' shifts.", "A plate's most nearly longitudinal thickness vibration has a coupling k² of up to 0.3%, with the plate's normal along (x, y, z) = (0.62, 0.55, 0.57). Along it, the static permittivity with the cell held is 5.3, and the stiffness against stretching is 17 GPa. A shear thickness vibration's k² is too unsure to count as a result, since a small error in the forces would change it by more than a quarter.", "In a film that its substrate holds in the plane, the transverse coefficient e₃₁,f, which is the charge on its faces for a stretch in the plane, is up to 0.20 C/m² in size, with the film's normal along (x, y, z) = (0.52, 0.80, 0.31). The harvesting figure e₃₁,f²/ε is up to 0.8 GPa, with the normal along (x, y, z) = (0.56, 0.76, 0.32), where the film's relative permittivity is 5.6.", "The strain coefficients d are too unsure to count one by one, since together they would change by more than a quarter with C₁₁, C₂₂, … C₆₆ each 1 GPa stiffer and the vibrations stiffer by their likely error. Most of that change comes from the elastic constants. So stiffened, the largest longitudinal d would be 7.6 pC/N, a plate's largest voltage coefficient g would be 161 mV m/N and the largest shear coefficient would be 38.8 pC/N. The crystal isn't polar, so an equal pressure on all sides gives no polarisation.", "Those oversensitive figures came out as follows: the shear k² 9.2%, the largest longitudinal d 13.4 pC/N, a plate's largest g 257.7 mV m/N and the largest shear coefficient 74.0 pC/N.", "The remaining notes are on the crystal's structure and ground state.", "Learned potentials relaxed some other structures of this formula and put them higher, and DFT didn't calculate them, so one may still be lower.", "In our tests on crystals of molecules, so narrow a gap in r²SCAN+rVV10 was typically 25 to 40% narrower than HSE06's, which may itself be too narrow."]}, "run_times": {"this_property": ["r²SCAN+rVV10 finite-difference Γ-point phonons with their ground state, 2 runs (20 atoms): 12 min (80 k-points) and 16 min (336 k-points) on 16 vCPUs.", "r²SCAN DFPT permittivity and Born charges with their ground state (20 atoms, 80 k-points, 320-point k-mesh for the field's response in a reduced basis): 2.9 min on 16 vCPUs (Intel Xeon).", "r²SCAN+rVV10 single point with Berry-phase polarisation, 7 runs (20 atoms, 168 k-points): 30 to 64 s each on 16 vCPUs, summing to 5.2 min.", "Together these used 9.6 vCPU-hours."]}}